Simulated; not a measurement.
{"formula": "VSb2F8", "space_group": "C2/c", "property": "magnetocrystalline anisotropy and orbital moments", "method": {"name": "r²SCAN with spin–orbit coupling, in the projected form, by second variation", "program": "dft", "known_error": "On insulators with first-row d³ or high-spin d⁵ ions in our tests, it missed the measured anisotropy by up to 0.35 meV per magnetic atom. On eight of those in the DFT code, second variation missed by up to 0.13 meV, which was half of that crystal's measured value, and gave the wrong sign for one with a tiny anisotropy. r²SCAN has no unique form for spins that can tilt. On 60 random magnets with small cells, in the DFT code but with older PAW data and coarser k-meshes, the spin–orbit part in its multicollinear form, which we trust less, differed from the projected form's by a median of 21%, and had the other sign for 6. In the projected form, second variation came within 10% of self-consistent runs for 56 of the 58 of those that had both."}, "notes": ["These values belong to the calculated collinear order, which may well not be the real one, and another order would have others.", "The anisotropy is for 0 K, and includes the dipolar energy. We haven't tested the orbital moments against measurements.", "The remaining notes are on the crystal's structure and ground state.", "In our tests on five chlorides and bromides, the gap in r²SCAN with a U was up to 1.5 eV too narrow. We have tested no fluoride, whose gap may be several eV too narrow.", "r²SCAN+U can choose the wrong magnetic order, or give one to a crystal that really has none."], "caution": "Some of these results are doubtful; see the notes after them.", "values": {"anisotropy_constant_MJ_per_m3": 0.011, "anisotropy_energy_meV_per_magnetic_atom": 0.013, "easy_axis": "b", "hard_axis": "[3 0 −2]", "direction_is_clear_of_the_known_error": false, "spin_magnetisation_T": 0.18, "orbital_moments_μB": {"spins along b": {"V": -0.029}, "spins along [0.82 0 1]": {"V": -0.027}}}, "structure": {"cell": {"a": 11.784, "b": 8.091, "c": 10.721, "beta": 129.26}, "sites": [["V", "4e", 0, 0.0818, 0.25], ["Sb", "8f", 0.1669, 0.2112, 0.646], ["F", "8f", 0.0164, 0.0947, 0.9002], ["F", "8f", 0.0192, 0.2536, 0.4113], ["F", "8f", 0.1071, 0.393, 0.7032], ["F", "8f", 0.2238, 0.1007, 0.3803]], "relaxed_in": "r²SCAN+U (U = 1 eV on V)", "starting_structure": "a calculated one from the Alexandria database"}, "ground_state": {"method": "r²SCAN+U", "program": "dft", "energy_above_hull_meV_per_atom": 107, "magnetic_order": "ferromagnetic", "kind_of_order_is_decided_in_this_method": false}, "notes_on_the_results": {"notes": ["Spin–orbit coupling is added to the collinear state by second variation. In r²SCAN the spin moments within atomic spheres are V 2.26 μB. This calculation leaves out the U, so its moments and gap differ from the ground state's. Without spin–orbit coupling, and on a rough k-mesh, the gap is about 1.3 eV.", "The easiest direction comes out as b. Spins along [0.82 0 1] cost 0.0130 meV per magnetic atom more, and along [3 0 −2], the hardest, 0.0165. The barrier between the first two is K = 0.0105 MJ/m³. K is less than semilocal functionals usually miss by in an insulator, so which direction is easier isn't settled.", "In meV per magnetic atom, the energy along [0.82 0 1] less that along b is made of +0.0166 from spin–orbit coupling in second variation and −0.0036 from the dipolar fields between the atoms (without a sample's shape). Half the change in each element's spin–orbit energy is V +0.0122, Sb +0.0043, F +0.0003. That splits what two elements cause together equally between them, and would add up to the first part if second order were exact.", "Orbital moments are means over a site's atoms, projected on orthogonalised (Löwdin) atomic orbitals, in second variation, and positive where parallel to the atom's spin.", "The anisotropy field 2|K|/M would be 0.150 T and the hardness 0.65, but no field, magnetic hardness or energy product is given as a value, since K's sign isn't settled.", "The dipolar part is summed over the spin density of the run without spin–orbit coupling. It leaves out each atom's field on itself, taking an atom to be all the points that lie nearest to it. With touching spheres as the atoms, it would be −0.0015 meV per magnetic atom, in place of −0.0036.", "In its projected form, r²SCAN sees the spin density only along the direction that is being tested, so a tilt of the spins away from that direction has no exchange field.", "The finest k-mesh has 288 points, with a smearing of 0.05 eV. The directions are compared by their free energies at that smearing. The PAW data and the cutoff, of 627 eV, are the defaults of the DFT code.", "The remaining notes are on the crystal's structure and ground state.", "The crystal's relaxation moved far from the starting structure.", "The magnetic order is undecided, since the lowest states are too close to rank with confidence."]}, "run_times": {"this_property": ["r²SCAN single point (22 atoms, 36 k-points, spin-polarised): 24 s on 4 vCPUs (Intel Xeon).", "NumPy and SciPy, dipolar sum over the spin density: 22 s on 4 vCPUs (Intel Xeon).", "r²SCAN single point with force-theorem magnetic anisotropy, continued from the converged state, 2 runs (22 atoms, 36 k-points, spin-polarised): 76 s and 3.6 min (288-point k-mesh for the non-self-consistent bands) on 4 vCPUs (Intel Xeon).", "Together these used 23 vCPU-minutes."]}}